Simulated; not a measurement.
{"formula": "CaEu2AsBr3", "space_group": "P4/mmm", "property": "magnetic ground state among collinear orders", "method": {"name": "r²SCAN+rVV10", "program": "dft", "known_error": "On compounds whose moments are Eu's in our tests, it told rightly whether a magnet has a net moment or is an antiferromagnet in 40 of 65, gave a net moment to 25 of the 51 antiferromagnets, and gave moments to all 6 that have no magnetic order. Its competing phases and elements may have used any of our builds. Put on one zero, their energies agreed within 0.13 meV per atom in nine of ten, but about one magnetic run in fifty ended in another state."}, "notes": ["The moments are spins alone, and a site's is that within a sphere whose radius is about 0.4 of its atom's shortest bond.", "The polarisation is averaged over about 0.1 eV.", "r²SCAN can make the volume of a compound of divalent Eu 5% too small."], "caution": "Some of these results are doubtful; see the notes after them.", "structure": {"cell": {"a": 6.041, "c": 6.001}, "sites": [["Ca", "1a", 0, 0, 0], ["Eu", "2e", 0, 0.5, 0.5], ["As", "1b", 0, 0, 0.5], ["Br", "1d", 0.5, 0.5, 0.5], ["Br", "2f", 0, 0.5, 0]], "relaxed_in": "r²SCAN+rVV10", "starting_structure": "a calculated one from the Open Quantum Materials Database"}, "values": {"magnetic_order": "ferromagnetic", "kind_of_order_is_decided_in_this_method": false, "net_moment_μB_per_formula_unit": 14.0, "magnetisation_T": 0.75, "site_moments_μB": {"Eu": 6.85, "As": -0.08}, "spin_polarisation_at_fermi_level_percent": 100, "whole_band_gap_of_the_insulating_spin_eV": 1.53, "list_of_orders": [{"order": "parallel spins", "energy_meV_per_magnetic_atom": 0}, {"order": "spins opposed in none of the Eu–Eu pairs at 4.27 Å, all at 6.00 Å and none at 6.04 Å", "energy_meV_per_magnetic_atom": 2.4}, {"order": "spins opposed in half of the Eu–Eu pairs at 4.27 Å, none at 6.00 Å and half at 6.04 Å", "energy_meV_per_magnetic_atom": 8.3}, {"order": "spins opposed in half of the Eu–Eu pairs at 4.27 Å, none at 6.00 Å and all at 6.04 Å", "energy_meV_per_magnetic_atom": 9.6}, {"order": "spins opposed in half of the Eu–Eu pairs at 4.27 Å, all at 6.00 Å and all at 6.04 Å", "energy_meV_per_magnetic_atom": 10.4}]}, "ground_state": {"method": "r²SCAN+rVV10", "program": "dft", "energy_above_hull_meV_per_atom": 17}, "notes_on_the_results": {"notes": ["By their coarse meshes of k-points, the list's energies can be several meV off.", "The magnetic order is undecided, since the lowest states are too close to rank with confidence. One of them has opposed spins and no net moment, and the values are for another. The pairs that Br bridges at over 140° are Eu–Br–Eu at 6.00 Å (180°) and 6.04 Å (180°).", "This is the lowest state found from nine collinear starts. The list's distances and energies, per Eu, are from rougher runs with fewer k-points, on the structure relaxed from parallel spins. With the full k-points, and relaxed only where that promised a gain, the best other state lies 2.5 meV per Eu higher. The list leaves out further states, from +13.3 up.", "It is a half-metal, with its gap in the minority spin. r²SCAN puts europium's filled 4f states too high, which often closes a gap, and then makes its magnetic order and spin polarisation unreliable. In that functional the crystal's electrons nearly fill whole bands, so the real one may well be a semiconductor.", "r²SCAN+rVV10 can choose the wrong magnetic order in a metal."]}}